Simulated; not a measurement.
{"formula": "LuV2O6", "space_group": "P-1", "property": "lattice thermal conductivity", "of": {"temperature_K": 600}, "method": {"name": "the phonons' Boltzmann equation with three-phonon, four-phonon and isotope scattering but none by spins, and wave-like tunnelling between branches, on forces from r²SCAN+U", "program": "The DFT code, phono3py 4.13 and FourPhonon 1.3, with our own scripts for the force constants", "known_error": "In our test of r²SCAN near 300 K on 7 crystals with such strongly damped phonons, it was typically a factor of 1.4 from the measured value, and mostly too low. None of those was a metal or a magnet, or held hydrogen."}, "notes": ["Those differ slightly, which adds to the error of any difference between the runs, and can by itself fail a check.", "The crystal is taken as perfectly ordered, and any mixing of its elements on one kind of site, as in a solid solution, would usually lower the conductivity, and greatly if their masses differ widely.", "The conductivity is a mean over directions, for the perfect lattice as it is at 0 K, whether or not that survives to this temperature.", "The force constants were fitted to the forces in 70 randomly displaced supercells, with Born charges found by perturbation theory with PBEsol+U, on the crystal as relaxed in that, with a U of 2.4 eV on V.", "The forces are those of the antiferromagnetic state that was calculated, at 0 K. Heat that the spins carry is left out, and so is their scattering of phonons. That scattering would lower the lattice's part, above all where the spins are disordered. In our test at 300 K, MnF₂, MnO and MnTe, and NiO and Fe₂O₃ with a U, came out at 0.7 to 1.4 times their measured conductivities, but Cr₂O₃ at 3.4 times.", "The strongest bonds set the cubic forces' share, which says little of a loosely held atom.", "The carriers' medians are weighted by the heat that each mode carries, and that of the free path needn't be the product of the other two. These medians follow whichever modes still carry the heat, so more scattering can raise them.", "Branches are counted from the lowest at each wavevector.", "The phonons' mesh has 441 wavevectors, and a listed mode's share of the heat is that of all its equivalent wavevectors together. The modes nearest Γ also stand for the longer waves that the mesh misses, so their shares, and those of the lowest frequencies, depend on the mesh.", "Tunnelling between branches is in the conductivity, and is left out of the shares of the heat and of the medians.", "The grains' walls are taken to scatter every phonon. The values by axis within one grain have the bulk crystal's tunnelling.", "The heat capacity and the diffusivity too are the vibrations' alone.", "Wavevectors q are in the reciprocal axes of the conventional cell.", "The remaining notes are on the crystal's structure and ground state.", "r²SCAN+U can choose the wrong magnetic order, or give one to a crystal that really has none.", "A U can give moments to a compound with one d electron that really has none, as it does the metal SrVO₃, and VO₂, whose ions really pair.", "With a U, an order of the d orbitals can distort a crystal far more than it really does."], "caution": "Some of these results are doubtful; see the notes after them.", "values": {"conductivity_W_per_m_K": 2.6, "conductivity_by_axis_W_per_m_K": {"a": 2.4, "b": 2.3, "c": 3.2}, "principal_conductivities_W_per_m_K": [2.2, 2.3, 3.2], "isotopically_pure_conductivity_W_per_m_K": 2.6, "conductivity_in_100_nm_grains_W_per_m_K": 2.2, "conductivity_by_axis_within_one_100_nm_grain_W_per_m_K": {"a": 2.0, "b": 1.9, "c": 2.7}, "frequency_below_which_heat_is_carried_in_100_nm_grains_cm-1": {"50%": 66, "90%": 484}, "percent_of_heat_by_the_lowest_three_branches_in_100_nm_grains": 63, "lattice_thermal_diffusivity_mm2_per_s": 0.8, "isochoric_heat_capacity_MJ_per_m3_K": 3.24, "heat_carriers": {"median_free_path_nm": 15, "median_speed_km_per_s": 2.8, "median_lifetime_ps": 5.1, "percent_of_heat_capacity_that_carries_half_the_heat": 0.51}, "frequency_below_which_heat_is_carried_cm-1": {"50%": 56, "90%": 383}, "percent_of_heat_by_frequency_cm-1": {"0 to 100": 72, "100 to 200": 10, "200 to 300": 5, "300 to 400": 3, "400 to 500": 2, "500 to 600": 2, "600 to 700": 2, "over 700": 4}, "percent_of_heat_by_branch": {"1": 29, "2": 26, "3": 15, "4": 2, "5": 1, "6": 2, "7 to 54": 24}, "modes_that_carry_the_most_heat": [{"branch": 1, "at": "q = (0, 0, 1/7)", "equivalent_wavevectors": 2, "frequency_cm-1": 22, "speed_km_per_s": 3.1, "lifetime_ps": 64, "percent_of_heat": 4.7}, {"branch": 1, "at": "q = (1/9, 0, 0)", "equivalent_wavevectors": 2, "frequency_cm-1": 22, "speed_km_per_s": 2.7, "lifetime_ps": 53, "percent_of_heat": 3.4}, {"branch": 2, "at": "q = (0, 1/7, 0)", "equivalent_wavevectors": 2, "frequency_cm-1": 30, "speed_km_per_s": 3.8, "lifetime_ps": 25, "percent_of_heat": 3.2}, {"branch": 3, "at": "q = (0, 0, 1/7)", "equivalent_wavevectors": 2, "frequency_cm-1": 44, "speed_km_per_s": 5.7, "lifetime_ps": 9.6, "percent_of_heat": 2.5}, {"branch": 2, "at": "q = (0, 0, 1/7)", "equivalent_wavevectors": 2, "frequency_cm-1": 27, "speed_km_per_s": 3.8, "lifetime_ps": 20, "percent_of_heat": 2.2}, {"branch": 3, "at": "q = (0, 1/7, 0)", "equivalent_wavevectors": 2, "frequency_cm-1": 42, "speed_km_per_s": 5.5, "lifetime_ps": 6.6, "percent_of_heat": 1.7}, {"branch": 1, "at": "q = (1/9, 1/7, 1/7)", "equivalent_wavevectors": 2, "frequency_cm-1": 28, "speed_km_per_s": 2.8, "lifetime_ps": 25, "percent_of_heat": 1.7}, {"branch": 2, "at": "q = (1/9, 0, 0)", "equivalent_wavevectors": 2, "frequency_cm-1": 31, "speed_km_per_s": 3.8, "lifetime_ps": 14, "percent_of_heat": 1.7}], "heat_capacity_weighted_anharmonic_linewidth_percent_of_frequency": 4.9, "cubic_forces_at_classical_thermal_displacements_percent_of_harmonic": 21, "four_phonon_percent_of_heat_carrying_phonons_scattering": 12, "tunnelling_percent_of_conductivity": 27}, "structure": {"cell": {"a": 5.083, "b": 6.584, "c": 7.247, "alpha": 74.67, "beta": 69.52, "gamma": 69.78}, "sites": [["Lu", "2i", 0.0266, 0.0337, 0.2197], ["V", "2i", 0.2476, 0.3572, 0.3547], ["V", "2i", 0.2823, 0.3794, 0.8333], ["O", "2i", 0.1415, 0.3836, 0.1238], ["O", "2i", 0.1774, 0.4487, 0.5865], ["O", "2i", 0.188, 0.1199, 0.8971], ["O", "2i", 0.1988, 0.1053, 0.4491], ["O", "2i", 0.3478, 0.7061, 0.2243], ["O", "2i", 0.381, 0.6923, 0.7439]], "relaxed_in": "r²SCAN+U (U = 1 eV on V)", "starting_structure": "a calculated one from the Alexandria database"}, "ground_state": {"method": "r²SCAN+U", "program": "dft", "energy_above_hull_meV_per_atom": 65, "magnetic_order": "antiferromagnetic", "kind_of_order_is_decided_in_this_method": false}, "notes_on_the_results": {"notes": ["The direction of the lowest principal value lies 5° from the normal to a and c.", "The conductivity would be 10% higher without four-phonon scattering, and unchanged in the relaxation-time approximation.", "Our own correction for the longest sound waves, which phono3py's mesh samples poorly, gives 12% of the conductivity.", "Tunnelling isn't calculated again for the mean values without four-phonon scattering, with one isotope of each element and in grains, but is held at 0.70 W/(m K).", "By the fitted force constants, the lowest optical mode at Γ is 80 cm⁻¹, with 79% of its kinetic energy on Lu, 10% on V and 10% on O; and the lowest mode of the waves that double the cell, at q = (1/2, 1/2, 1/2), is 56 cm⁻¹, with 71% of its kinetic energy on Lu and 19% on O.", "At 600 K its phonons are strongly damped. Heat then also shifts their frequencies, which is left out, and can change the value by a third or more.", "A separate calculation of its harmonic spectrum, by frozen waves, found no imaginary mode at its own wavevectors.", "The remaining notes are on the crystal's structure and ground state.", "The crystal's relaxation began in space group C2/m with 9 atoms in the primitive cell, and didn't keep that symmetry.", "Against the structure on which the magnetic orders were first compared, the lowest one's relaxation strains the crystal by up to 1.5% and shifts atoms by up to 0.30 Å."]}, "run_times": {"this_property": ["Drawing of randomly displaced supercells: 5 s on 4 vCPUs (AMD EPYC).", "r²SCAN+U single point, 73 runs (spin-polarised): from 93 s (144 atoms, 4 k-points) to 10 min (180 atoms, 2×2×2 k-mesh) on 16 vCPUs, summing to 4.1 h.", "r²SCAN+U single point (180 atoms, 4 k-points, spin-polarised): 18 min on 16 vCPUs (AMD EPYC).", "PBEsol+U single point, 3 runs (36 atoms, spin-polarised): from 15 s (24 k-points) to 41 s (96 k-points) on 16 vCPUs (AMD EPYC), summing to 76 s.", "PBEsol+U search for the lowest filling of the orbitals (36 atoms, 8 k-points, spin-polarised, light settings): 93 s on 4 vCPUs (AMD EPYC).", "PBEsol+U relaxation (36 atoms, 24 k-points, spin-polarised, 9 steps): 31 s on 16 vCPUs (AMD EPYC).", "PBEsol+U single point with band energies, 3 runs (36 atoms, 96 k-points, spin-polarised): from 32 s (bands at 15 k-points) to 88 s (bands at 84 k-points) on 16 vCPUs (AMD EPYC), summing to 3.2 min.", "PBEsol+U DFPT permittivity and Born charges with their ground state (36 atoms, 60 k-points, 240-point k-mesh for the field's response in a reduced basis, spin-polarised): 32 min on 32 vCPUs (Intel Xeon).", "phono3py and FourPhonon, phonon Boltzmann transport with three-phonon scattering and randomly sampled four-phonon processes, after a fit of force constants to given forces (18 atoms, 441 three-phonon q-points): 12 min on 16 vCPUs (AMD EPYC).", "Together these used 92 vCPU-hours."]}}